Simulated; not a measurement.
{"formula": "KMnInF6", "space_group": "P-31c", "property": "band gap", "method": {"name": "HSE06, without phonons or spin–orbit coupling", "program": "dft"}, "notes": ["Excitations within a partly filled d shell can absorb light far below this gap.", "HSE06 with spin–orbit coupling isn't set up here for magnets.", "Spin–orbit coupling, which is left out, may change this gap.", "Coordinates of k are in the reciprocal axes of the conventional cell.", "The remaining notes are on the crystal's structure and ground state.", "r²SCAN+U can choose the wrong magnetic order, or give one to a crystal that really has none."], "caution": "The crystal's structure or ground state is in some doubt; see the notes after the results.", "values": {"band_gap_eV": 4.33, "gap_type": "direct", "valence_top_at": "Γ", "conduction_bottom_at": "Γ", "least_direct_gap_eV": 4.33, "band_gap_with_spin_orbit_eV": null, "sizes_of_the_largest_moments_within_atomic_spheres_μB": {"Mn": 4.29}}, "structure": {"cell": {"a": 5.667, "c": 11.02}, "sites": [["K", "2b", 0, 0, 0], ["Mn", "2c", "1/3", "2/3", 0.25], ["In", "2d", "2/3", "1/3", 0.25], ["F", "12i", 0.0057, 0.3766, 0.6483]], "relaxed_in": "r²SCAN+U (U = 1.7 eV on Mn)", "starting_structure": "a calculated one from the Alexandria database"}, "ground_state": {"method": "r²SCAN+U", "program": "dft", "energy_above_hull_meV_per_atom": 25, "band_gap_eV": 3.18, "magnetic_order": "ferromagnetic", "kind_of_order_is_decided_in_this_method": false}, "notes_on_the_results": {"notes": ["Both edges belong to the majority spin.", "The valence bands are as high at a point near k = (0.66, −0.32, 0.29), to within 0.01 eV.", "The remaining notes are on the crystal's structure and ground state.", "The magnetic order is undecided, since the lowest states are too close to rank with confidence.", "The gap depends on the order: in r²SCAN+U and on the same k-points, another state, with opposed spins and no net moment, has a gap that is 0.11 eV wider."], "on_the_method": {"known_error": "We have no test on such salts of divalent manganese, and in our tests on ten ionic halides without moments, to which it gave 4 to 6 eV, HSE06 was 1.1 to 2.6 eV narrower than the measured band gap."}}, "run_times": {"this_property": ["HSE06 single point with band energies (18 atoms, 32 k-points, bands at 1 k-point, spin-polarised): 53 s on 16 vCPUs (Intel Xeon)."]}}